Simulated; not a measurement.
{"formula": "CaV2Ir2", "space_group": "I4/mmm", "property": "plasma frequency and Fermi velocity", "method": {"name": "r²SCAN", "program": "The DFT code and BoltzTraP2 26.3.1", "known_error": "In our tests on 28 metals, its plasma frequencies missed the measured ones by 13% in the median and were mostly too high, most of all in the magnets Fe and FeSn, at 1.7 and 2.6 times the measured."}, "notes": ["BoltzTraP2 interpolated the bands from 210 irreducible k-points. The sums over the Fermi surface are at 300 K, without spin–orbit coupling. The plasma frequency is Drude's, unscreened. All electrons are taken to have one mean free path λ, which isn't calculated. Correlations that make electrons heavier are left out.", "These are the figures of the magnetic order that is given, and can change much with that order."], "caution": "The crystal's structure or ground state is in some doubt; see the notes after the results.", "structure": {"cell": {"a": 4.239, "c": 10.127}, "sites": [["Ca", "2a", 0, 0, 0], ["V", "4d", 0, 0.5, 0.25], ["Ir", "4e", 0, 0, 0.3724]], "relaxed_in": "r²SCAN", "starting_structure": "a calculated one from the Alexandria database"}, "values": {"plasma_frequency_eV": 2.57, "rms_fermi_velocity_1e5_m_per_s": 2.81, "resistivity_times_mean_free_path_1e-16_ohm_m2": 22.6, "lowest_plasma_frequency_eV": 2.52, "highest_plasma_frequency_eV": 2.67, "resistivity_times_mean_free_path_along_best_axis_1e-16_ohm_m2": 18.1, "resistivity_times_mean_free_path_along_worst_axis_1e-16_ohm_m2": 25.8}, "ground_state": {"method": "r²SCAN", "program": "dft", "energy_above_hull_meV_per_atom": 42, "magnetic_order": "antiferromagnetic"}, "notes_on_the_results": {"notes": ["The plasma frequency is 2.52 eV in the ab plane and 2.67 along c, with a root mean square of 2.57. On their own k-mesh, these sums have 0.58 states per eV and atom at the Fermi level.", "The resistivity times λ is 25.8 × 10⁻¹⁶ Ω m² in the ab plane and 18.1 along c, with a harmonic mean of 22.6.", "The remaining notes are on the crystal's structure and ground state.", "Only some starts reach its moments, and DFT often gives such a metal moments that the real one lacks, so this one's may not be real."]}, "run_times": {"this_property": ["r²SCAN single point with band energies (5 atoms, 972 k-points, bands at 89 k-points, spin-polarised): 35 s on 4 vCPUs (AMD EPYC).", "r²SCAN single point with band energies, 2 runs (5 atoms, 972 k-points, spin-polarised): 20 s (bands at 210 k-points) and 20 s (bands at 320 k-points) on 16 vCPUs (AMD EPYC).", "BoltzTraP2, band interpolation and Boltzmann transport, 2 runs (5 atoms, 8 bands): 4 s (89 irreducible k-points) and 4 s (210 irreducible k-points) on 4 vCPUs (AMD EPYC).", "Together these used 14 vCPU-minutes."]}}